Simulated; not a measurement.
{"formula": "SrLaMg4Pt2", "space_group": "Amm2", "property": "electric field gradients and quadrupole couplings", "method": {"name": "r²SCAN", "program": "dft", "known_error": "These runs use's own PAW data, which differ from the ground state's."}, "notes": ["The gradients are for atoms at rest. Vzz is the tensor's principal value of largest size. A coupling is the size of eQVzz/h, for the isotope's tabulated quadrupole moment Q (Stone, IAEA, INDC(NDS)-0833, 2021). A site's number counts its element's sites in the structure's order.", "Spin–orbit coupling is left out, which can move the gradients at and beside Pt. In our tests it moved some heavy elements' by next to nothing, and Bi's in Bi₂Se₃ by over half."], "caution": "Some of these results are doubtful; see the notes after them.", "values": {"sites": {"Sr": {"Vzz_1e21_V_per_m2": 5.35, "asymmetry": 0.94, "isotope": "87Sr", "quadrupole_coupling_size_MHz": 39.4, "highest_NQR_line_MHz": 6.07}, "La": {"Vzz_1e21_V_per_m2": 8.89, "asymmetry": 0.38, "isotope": "139La", "quadrupole_coupling_size_MHz": 44.3, "highest_NQR_line_MHz": 9.35}, "Mg1": {"Vzz_1e21_V_per_m2": 1.2, "asymmetry": 0.59, "isotope": "25Mg", "quadrupole_coupling_size_MHz": 5.79, "highest_NQR_line_MHz": 1.64}, "Mg2": {"Vzz_1e21_V_per_m2": -1.04, "asymmetry": 0.8, "isotope": "25Mg", "quadrupole_coupling_size_MHz": 4.98, "highest_NQR_line_MHz": 1.36}, "Pt1": {"Vzz_1e21_V_per_m2": -19.5, "asymmetry": 1.0}, "Pt2": {"Vzz_1e21_V_per_m2": 22.3, "asymmetry": 0.83, "Vzz_axis": "along c (towards a neighbouring La)"}}}, "structure": {"cell": {"a": 8.274, "b": 4.293, "c": 10.79}, "sites": [["Sr", "2a", 0, 0, 0], ["La", "2b", 0.5, 0, 0.1159], ["Mg", "4c", 0.191, 0, 0.7184], ["Mg", "4c", 0.3064, 0, 0.3962], ["Pt", "2a", 0, 0, 0.2827], ["Pt", "2b", 0.5, 0, 0.8281]], "relaxed_in": "r²SCAN", "starting_structure": "a calculated one from the Open Quantum Materials Database"}, "ground_state": {"method": "r²SCAN", "program": "dft", "energy_above_hull_meV_per_atom": 11, "magnetic_order": "none"}, "notes_on_the_results": {"notes": ["By Löwdin's projections in the DFT code, Pt1's d orbitals hold 9.41 electrons, and dxy + dx²−y² − (dxz + dyz)/2 − dz² is 0.00, with z along the axis of Vzz; Pt2's d orbitals hold 9.31 electrons, and dxy + dx²−y² − (dxz + dyz)/2 − dz² is +0.07, with z along the axis of Vzz. These counts move charge from anions to cations, so they compare only between sites with like neighbours, and to about 0.03 electron. A positive imbalance makes Vzz more positive, but uneven p orbitals, which aren't counted, often outweigh it.", "The gradient at Pt1 and Pt2 is what is left of large parts that cancel.", "At Sr, La, Mg1 and Mg2, a coarser mesh of k-points may change the gradient by up to a quarter, or by 0.04 × 10²¹ V/m² where it is small.", "We haven't compared a gradient at Pt1 and Pt2 with measurement, so the known error doesn't cover it.", "Where the asymmetry is near 1, Vzz's sign and axis say little."]}, "run_times": {"this_property": ["r²SCAN single point with electric field gradients (8 atoms, 2,000 k-points): 3.1 min on 4 vCPUs (Intel Xeon).", "r²SCAN single point with electric field gradients on a coarser k-mesh as a check (8 atoms, 1,024 k-points): 78 s on 4 vCPUs (Intel Xeon).", "r²SCAN single point (8 atoms, 480 k-points): 40 s on 4 vCPUs (AMD EPYC).", "Together these used 20 vCPU-minutes."]}}